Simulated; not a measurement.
{"formula": "Gd2Pd2O5", "space_group": "P4_2/m", "property": "Mössbauer parameters", "of": {"nucleus": "155Gd"}, "method": {"name": "r²SCAN", "program": "dft", "known_error": "In our tests its isomer shifts missed 17 measured ones by 0.02 mm/s on average, of a range of 0.7."}, "notes": ["The parameters are for atoms at rest. Velocities are for the γ ray of 86.5 keV. The coupling is eQVzz, for the ground level's tabulated quadrupole moment Q of +1270 mb (Stone, IAEA, INDC(NDS)-0833, 2021).", "The isomer shift is against a source in SmPd₃, from the density at the nucleus by a straight line that is fitted to the measured shifts of 17 sites. Thirteen of those sites are in closely related silicides, and none is in an oxide. In our tests on three metals, Vzz was 0.4 to 1.6 times the measured one.", "Spin–orbit coupling is left out, which can move the gradients at and beside Gd. In our tests it moved some heavy elements' by next to nothing, and Bi's in Bi₂Se₃ by over half.", "The gradients are those of the magnetic state, whose order, uneven filling of the orbitals or slight distortion can give a site a gradient or an asymmetry that the structure's symmetry forbids.", "The remaining notes are on the crystal's structure and ground state.", "The gap in r²SCAN is typically 20 to 30% too narrow, by our tests.", "r²SCAN can choose the wrong magnetic order, or give one to a crystal that really has none."], "values": {"sites": {"Gd": {"isomer_shift_mm_per_s": 0.57, "quadrupole_coupling_mm_per_s": 1.79, "Vzz_1e21_V_per_m2": 4.07, "asymmetry": 0.0, "Vzz_axis": "at right angles to c"}}}, "structure": {"cell": {"a": 6.472, "c": 5.507}, "sites": [["Gd", "4j", 0.1046, 0.2583, 0], ["Pd", "4j", 0.4043, 0.6997, 0], ["O", "2e", 0, 0, 0.25], ["O", "8k", 0.1919, 0.6029, 0.2417]], "relaxed_in": "r²SCAN", "starting_structure": "a guess, made by putting other elements into another crystal's structure, and relaxing or resizing it with learned potentials"}, "ground_state": {"method": "r²SCAN", "program": "dft", "energy_above_hull_meV_per_atom": 0, "magnetic_order": "antiferromagnetic"}, "notes_on_the_results": {"notes": ["No hyperfine field is given, since in our tests at Eu and Gd its contact part was 3 to 8 times the whole measured field."]}, "run_times": {"this_property": ["r²SCAN single point with electric field gradients (18 atoms, 160 k-points, spin-polarised): 46 s on 16 vCPUs (Intel Xeon)."]}}